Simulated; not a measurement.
{"material": "amorphous SiO₂/largely crystalline HfO₂ with an oxide layer of Pr, at 3.6×10¹⁴ cations/cm²", "family": "thinner and thicker dipole layers between amorphous silica and largely crystalline hafnia", "design": {"dopant": "Pr", "codopant": null, "share": 50, "cations": 4}, "added_cations_1e14_per_cm2": {"Pr": 3.63}, "method": "Learned potentials made this structure. NEP89 quenched the two films, and PET-MAD relaxed them, and then, with every mass set to 25 u, melted the middle of the stack at 5000 K, held it at 3200 K for 4.5 ps, cooled it to 1400 K in 9 ps and then to 100 K, and relaxed it. r²SCAN in our DFT code at 500 eV (PAW, Γ point, dipole correction) then relaxed it for up to 12 steps, towards 0.12 eV/Å. Atoms tagged 0 stayed where the potentials put them, and those tagged 2 moved as one body. The undoped stacks' and crystalline oxides' values were calculated beforehand in our DFT code, with the same PAW files. A threshold shift is the vacuum step of a blank, which is the same stack with a layer of HfO₂, less this stack's. The learned potential is poor for open 4f shells, so it melted La in place of Pr, and only the DFT relaxation tells the two apart. There Pr is trivalent, with its 4f electrons held in the core, so their levels are left out of the gap. The blank's layer has as many cations as this one. What HSE06 adds to the blank is taken from a blank with eight. No cell was tested for whether bonds still join the silica to the hafnia.", "check_against_measurements": "At this dose the method failed its check. With La, Al and Y, mean shifts from the blank were 0.165 V off, where predicting no shift gives 0.166, though the three came out in the measured order. From the stack with no layer, which wasn't the check's zero, they were 0.05 V off. The measured values were interpolated or scaled from other doses, and the other elements and quantities are unchecked at this one. No measured shift was compared for Pr.", "limits": "There is no silicon channel, gate metal or fixed charge, and the layer was put at the interface by hand. The potentials have no explicit long-range electrostatics. PET-MAD's energies favour large dipoles more than r²SCAN's do, so it probably exaggerates differences between layers. The slab's free faces can set its gap. The melt's height is fixed by an assumed volume for each oxide, which the added thickness mostly repeats.", "note": "This is one small glass. Its step scatters from glass to glass by 0.6 to 1.2 V, depending on the layer, so only the mean of many is a prediction. A state's shares are as our DFT code divides it among the atoms, and another division would give other shares.", "caution": "Some of these results are doubtful; see the notes after them.", "zero_of_the_shifts": "The blank only adds HfO₂ to HfO₂, which should shift nothing, yet its vacuum step lies 0.21 ± 0.05 V from that of the stack with no layer, for an unknown cause. So the zero of these shifts is unsure by about that much, and those from the blank were mostly more negative than the measured ones.", "threshold_shift_of_all_cells_V": {"mean": -0.309, "standard_error": 0.072, "cells": 127, "mean_from_the_stack_with_no_layer": -0.095}, "r2SCAN": {"vacuum_step_hafnia_less_silica_eV": -1.797, "slab_gap_eV": 4.069, "highest_filled_state_shares": {"Si": 0.02, "O": 0.95, "Hf": 0.0, "Pr": 0.02}, "lowest_empty_state_shares": {"Si": 0.0, "O": 0.4, "Hf": 0.6, "Pr": 0.0}, "threshold_shift_V": 0.616, "largest_force_left_eV_per_angstrom": 0.106, "dopants": {"Pr": {"effective_coordination_number": 4.82, "oxygen_bond_angstrom": 2.393, "share_of_its_oxygens_on_Si": 0.61, "share_of_its_oxygens_on_Hf": 0.5}}, "Si_O_Si_bridges": 42, "oxygens_on_one_Si": 12, "O_O_bonds": 0}, "structure_from_the_learned_potentials": {"cell_angstrom": [10.5, 10.5, 28.0], "elements": "Si O O O O O O O O O Si Si O Si O O O O O Si O O Si Si Si O O Si O O O O O Si Si Si Si O O O Si O Si O O Si O Si O O O O O O O Si Si O O Si O Si Si O O Si O O O O O Si Hf Hf O Hf Hf O O O Hf O Hf O O O O O O O O O O O Hf Hf O O O O O O O O O O O Hf O O O Hf O Hf Hf O Hf O O Hf O Hf Hf O O Hf O O Hf O O Hf Hf O Hf O O O Hf O Hf O O Hf O O O O O O Pr Pr Pr Pr", "tags": "0100100000001111101000011001101000111101010101101010101100100110000111101112121222122222222111221122211212211212121112121222111221112121111212211111111111", "positions_angstrom": [[1.001, 0.464, 6.292], [0.279, 10.273, 12.793], [0.733, 9.462, 5.665], [10.414, 1.648, 5.95], [2.684, 9.302, 12.05], [9.079, 9.995, 8.629], [3.467, 5.588, 7.504], [7.79, 6.24, 5.304], [2.524, 7.428, 5.678], [0.857, 7.606, 7.616], [3.625, 1.691, 6.755], [9.263, 5.832, 5.886], [2.657, 0.374, 15.762], [4.23, 9.763, 11.83], [0.873, 2.305, 13.457], [6.967, 6.548, 11.778], [7.892, 8.567, 13.122], [1.061, 4.887, 7.853], [7.088, 4.239, 15.231], [0.24, 6.236, 8.246], [2.949, 3.075, 7.242], [9.174, 3.035, 7.983], [0.988, 7.881, 6.014], [6.526, 5.699, 10.422], [4.256, 3.506, 10.582], [4.939, 6.402, 5.355], [7.831, 2.153, 5.926], [1.236, 0.144, 16.452], [0.322, 6.327, 9.864], [4.55, 7.909, 7.436], [4.899, 2.167, 9.951], [6.599, 3.22, 7.983], [0.977, 0.293, 7.897], [2.572, 4.368, 8.116], [10.497, 1.014, 13.849], [0.036, 0.111, 9.22], [0.718, 6.217, 11.474], [7.416, 8.996, 10.5], [10.41, 6.859, 5.294], [5.348, 8.624, 12.218], [3.802, 6.824, 6.471], [7.894, 2.487, 10.258], [9.294, 2.764, 6.36], [5.4, 4.629, 10.906], [5.089, 1.95, 6.088], [6.939, 8.269, 11.885], [3.043, 4.068, 9.656], [7.906, 3.385, 8.96], [4.537, 0.603, 12.702], [3.947, 0.714, 7.989], [4.0, 2.42, 14.592], [9.305, 6.053, 7.51], [10.491, 1.456, 10.074], [6.349, 5.993, 7.466], [10.279, 5.056, 12.129], [4.661, 2.156, 13.147], [7.565, 9.588, 8.959], [6.233, 4.165, 5.529], [0.47, 7.743, 12.125], [6.339, 5.727, 5.859], [6.504, 0.295, 8.734], [4.992, 0.709, 9.222], [1.058, 9.235, 11.781], [2.498, 0.951, 5.844], [7.126, 8.416, 7.94], [6.422, 2.822, 6.396], [9.533, 4.225, 5.634], [7.733, 4.94, 9.648], [5.718, 6.906, 9.687], [2.191, 5.769, 11.962], [4.465, 10.098, 10.265], [5.906, 7.376, 8.171], [1.94, 2.791, 18.49], [8.666, 2.944, 18.511], [3.521, 4.229, 19.002], [8.811, 6.994, 22.278], [5.254, 8.499, 18.546], [1.808, 8.248, 20.693], [3.468, 9.421, 19.126], [1.811, 0.273, 20.888], [3.56, 9.66, 21.177], [5.31, 8.248, 20.695], [7.268, 5.615, 16.975], [0.063, 5.844, 22.701], [3.56, 3.037, 22.648], [8.81, 5.521, 20.891], [0.06, 8.284, 22.65], [5.309, 2.997, 20.692], [7.056, 3.036, 22.647], [7.06, 8.286, 22.653], [3.562, 0.597, 22.702], [0.019, 9.058, 19.106], [3.753, 1.926, 17.91], [1.859, 4.02, 16.852], [3.56, 4.409, 21.177], [0.06, 9.659, 21.179], [0.315, 5.81, 15.169], [7.108, 6.781, 15.359], [0.061, 3.036, 22.646], [7.059, 0.597, 22.706], [1.811, 2.999, 20.692], [6.413, 0.583, 15.24], [0.097, 3.823, 18.926], [3.561, 5.846, 22.704], [1.556, 6.378, 18.015], [8.809, 8.248, 20.695], [5.312, 0.272, 20.887], [7.423, 2.272, 14.939], [6.175, 2.749, 13.255], [5.309, 5.523, 20.888], [0.717, 9.503, 10.225], [7.06, 9.659, 21.181], [8.462, 9.401, 16.864], [1.812, 6.993, 22.275], [5.392, 3.145, 18.52], [5.344, 4.87, 17.297], [7.152, 0.398, 17.334], [8.809, 0.272, 20.892], [1.21, 9.07, 16.828], [5.311, 1.744, 22.275], [7.096, 9.566, 19.066], [8.81, 1.744, 22.277], [5.31, 6.994, 22.277], [7.059, 5.847, 22.701], [7.057, 1.717, 18.92], [4.436, 1.09, 16.11], [7.176, 4.284, 18.992], [0.061, 0.596, 22.702], [1.811, 1.746, 22.275], [3.857, 7.343, 17.706], [0.079, 0.318, 15.307], [1.873, 8.295, 18.521], [7.059, 4.41, 21.177], [5.974, 2.343, 16.769], [0.061, 4.409, 21.176], [8.533, 1.805, 16.742], [8.873, 4.34, 17.066], [9.242, 6.824, 17.292], [8.688, 8.303, 18.528], [1.813, 5.524, 20.885], [0.147, 5.304, 17.028], [3.556, 8.287, 22.647], [8.809, 2.998, 20.693], [3.43, 5.483, 17.124], [5.288, 9.994, 17.212], [8.953, 1.612, 13.704], [1.015, 1.197, 17.696], [3.772, 3.119, 12.106], [3.689, 5.513, 15.139], [6.829, 7.152, 18.286], [1.83, 4.48, 13.835], [5.74, 5.401, 13.947], [9.085, 8.034, 14.919], [9.654, 2.856, 11.563]]}, "structure_after_r2SCAN": {"cell_angstrom": [10.5, 10.5, 28.0], "elements": "Si O O O O O O O O O Si Si O Si O O O O O Si O O Si Si Si O O Si O O O O O Si Si Si Si O O O Si O Si O O Si O Si O O O O O O O Si Si O O Si O Si Si O O Si O O O O O Si Hf Hf O Hf Hf O O O Hf O Hf O O O O O O O O O O O Hf Hf O O O O O O O O O O O Hf O O O Hf O Hf Hf O Hf O O Hf O Hf Hf O O Hf O O Hf O O Hf Hf O Hf O O O Hf O Hf O O Hf O O O O O O Pr Pr Pr Pr", "tags": "0100100000001111101000011001101000111101010101101010101100100110000111101112121222122222222111221122211212211212121112121222111221112121111212211111111111", "positions_angstrom": [[1.001, 0.464, 6.292], [0.35, 10.1, 12.572], [0.733, 9.462, 5.665], [10.414, 1.648, 5.95], [2.709, 9.002, 11.871], [9.079, 9.995, 8.629], [3.467, 5.588, 7.504], [7.79, 6.24, 5.304], [2.524, 7.428, 5.678], [0.857, 7.606, 7.616], [3.625, 1.691, 6.755], [9.263, 5.832, 5.886], [2.685, -0.147, 15.396], [4.216, 9.562, 11.701], [0.856, 2.077, 13.38], [6.974, 6.475, 11.741], [7.988, 8.464, 13.05], [1.061, 4.887, 7.853], [7.148, 3.846, 14.95], [0.24, 6.236, 8.246], [2.949, 3.075, 7.242], [9.174, 3.035, 7.983], [0.988, 7.881, 6.014], [6.504, 5.667, 10.379], [4.254, 3.445, 10.547], [4.939, 6.402, 5.355], [7.831, 2.153, 5.926], [1.27, -0.342, 16.117], [0.295, 6.284, 9.856], [4.55, 7.909, 7.436], [4.904, 2.093, 9.972], [6.599, 3.22, 7.983], [0.977, 0.293, 7.897], [2.572, 4.368, 8.116], [10.5, 0.748, 13.661], [0.061, 0.01, 9.207], [0.733, 6.054, 11.43], [7.427, 8.962, 10.484], [10.41, 6.859, 5.294], [5.383, 8.522, 12.168], [3.802, 6.824, 6.471], [7.88, 2.481, 10.248], [9.294, 2.764, 6.36], [5.403, 4.569, 10.916], [5.089, 1.95, 6.088], [6.983, 8.206, 11.864], [3.065, 4.036, 9.632], [7.906, 3.385, 8.96], [4.37, 0.416, 12.576], [3.947, 0.714, 7.989], [3.921, 2.139, 14.468], [9.305, 6.053, 7.51], [10.59, 1.318, 10.106], [6.349, 5.993, 7.466], [10.29, 4.895, 12.073], [4.557, 1.951, 13.008], [7.565, 9.588, 8.959], [6.233, 4.165, 5.529], [0.47, 7.561, 12.122], [6.339, 5.727, 5.859], [6.504, 0.295, 8.734], [4.989, 0.654, 9.207], [1.086, 9.009, 11.638], [2.498, 0.951, 5.844], [7.126, 8.416, 7.94], [6.422, 2.822, 6.396], [9.533, 4.225, 5.634], [7.72, 4.938, 9.611], [5.677, 6.866, 9.674], [2.214, 5.603, 11.842], [4.485, 9.958, 10.163], [5.906, 7.376, 8.171], [2.0, 2.311, 18.14], [8.716, 2.428, 18.151], [3.568, 3.721, 18.661], [8.854, 6.454, 21.924], [5.295, 8.02, 18.189], [1.85, 7.708, 20.339], [3.504, 8.931, 18.778], [1.853, -0.267, 20.534], [3.603, 9.12, 20.823], [5.353, 7.708, 20.341], [7.363, 5.143, 16.642], [0.106, 5.304, 22.347], [3.603, 2.497, 22.294], [8.853, 4.981, 20.538], [0.103, 7.744, 22.296], [5.351, 2.458, 20.338], [7.099, 2.496, 22.294], [7.102, 7.746, 22.299], [3.604, 0.057, 22.348], [0.064, 8.583, 18.76], [3.804, 1.429, 17.584], [1.915, 3.566, 16.508], [3.603, 3.869, 20.823], [0.103, 9.119, 20.826], [0.366, 5.474, 14.946], [7.256, 6.36, 15.055], [0.104, 2.496, 22.292], [7.102, 0.057, 22.352], [1.853, 2.459, 20.338], [6.375, 0.16, 14.889], [0.151, 3.324, 18.592], [3.604, 5.306, 22.35], [1.622, 5.895, 17.744], [8.852, 7.708, 20.341], [5.355, -0.267, 20.534], [7.374, 1.883, 14.659], [6.086, 2.479, 13.045], [5.352, 4.983, 20.535], [0.712, 9.29, 10.096], [7.102, 9.119, 20.828], [8.536, 8.915, 16.525], [1.854, 6.453, 21.921], [5.446, 2.662, 18.164], [5.407, 4.432, 17.007], [7.192, -0.114, 16.949], [8.852, -0.268, 20.539], [1.204, 8.574, 16.459], [5.354, 1.204, 21.922], [7.131, 9.084, 18.715], [8.853, 1.204, 21.923], [5.352, 6.454, 21.924], [7.101, 5.307, 22.348], [7.098, 1.207, 18.544], [4.443, 0.617, 15.78], [7.242, 3.769, 18.644], [0.104, 0.056, 22.348], [1.854, 1.206, 21.921], [3.891, 6.894, 17.335], [0.066, -0.064, 15.056], [1.912, 7.819, 18.166], [7.102, 3.87, 20.823], [6.003, 1.909, 16.414], [0.104, 3.87, 20.822], [8.539, 1.324, 16.379], [8.955, 3.831, 16.724], [9.294, 6.308, 17.05], [8.722, 7.827, 18.192], [1.856, 4.984, 20.531], [0.209, 4.824, 16.763], [3.599, 7.747, 22.293], [8.852, 2.458, 20.339], [3.504, 5.026, 16.812], [5.319, 9.515, 16.867], [8.958, 1.324, 13.451], [1.095, 0.696, 17.378], [3.709, 3.028, 12.047], [3.762, 5.148, 14.846], [6.866, 6.689, 17.938], [1.894, 4.191, 13.652], [5.797, 5.092, 13.665], [9.287, 7.559, 14.656], [9.669, 2.71, 11.535]]}, "notes_on_the_results": {"known_limit": "Where our DFT code holds a lanthanide's 4f shell in the core, it uses pslibrary's PAW files with an added f projector. That projector was set by agreement with VASP, so a repeat in VASP isn't wholly independent. "}, "run_times": ["melt and quench of 2 cells with the learned potential PET-MAD, 64 runs (154 atoms): 2,975 to 7,373 s each on 4 vCPUs (AMD EPYC, Intel Xeon).", "r²SCAN relaxation in our DFT code, 128 runs (154 atoms): 126 to 710 s each on 16 vCPUs (AMD EPYC, Intel Xeon).", "HSE06 single point in our DFT code, 4 runs (154 atoms): 412 to 942 s each on 16 vCPUs (AMD EPYC, Intel Xeon)."]}